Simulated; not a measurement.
{"fragment": "Ir(C2H4)(CO)3", "formula": "IrC5H4O3", "face": "Ir(111)", "about": "Part of a network of reactions for the thermal atomic layer deposition of Ir on itself. The slab was cut from the crystal at rev-vdW-DF2's lattice (a = 3.859 Å), and is 11.1 Å thick, with its lowest 67% of atoms held. In rev-vdW-DF2's tests of this slab with Cl, CO and an adatom, a finer k-mesh than the energies' moved an energy of adsorption by up to 0.02 eV (1.0%), a wider cell (where the site was the same) by 0.05 eV (2.3%), and more held layers by 0.06 eV (2.9%), where the percentages are of those energies' mean size.", "method": "Plane-wave PAW DFT. rev-vdW-DF2 made the structures and vibrations, from starts that learned potentials proposed, and r²SCAN+rVV10, optB88-vdW and RPBE are single points on those structures. optB88-vdW is close kin to rev-vdW-DF2, so their agreement shows little, and RPBE has no dispersion, so it binds large fragments too weakly. A star marks what is adsorbed. Each fragment is alone in its cell on a clean face, where a film that grows is crowded and rough. Energies are electronic, with no zero-point energy unless they say so. The slab is Ir96, with its lowest 64 atoms held, in a cell of 1.03 nm² by 30 Å, with a dipole correction. Its k-mesh is 2×2 shifted for structures and 3×3 shifted for energies, which are extrapolated from a Gaussian smearing of 0.2 eV. Each energy had a search for lower electronic states. rev-vdW-DF2's also tested for a magnet, and the other methods have spin only where it found one. Free molecules and solids were relaxed in rev-vdW-DF2 too, in cells and meshes of their own, and each method has one cutoff for them and the slab. Atoms count as bonded within 1.22 times the sum of their covalent radii plus 0.1 Å, and hollows of different stacking aren't told apart. Wavenumbers are with the slab held still, so by the reduced mass the stretch of a bond to one of its atoms is too low, by up to about half where that atom is much the lighter.", "search": "The learned potential PET-MAD relaxed 112 starts, which were made by docking it at random sites. It then tried 96 changes to the lowest. Another learned potential relaxed 144 more starts. DFT relaxed 5 of the proposed structures.", "known_errors": ["Against 9 binding energies of H, O and small molecules on Ru, Rh and Ir, derived from measurements, the mean absolute error was 0.33 eV (29% of the mean size) in rev-vdW-DF2, 0.49 (43%) in r²SCAN+rVV10, 0.33 (29%) in optB88-vdW and 0.29 (25%) in RPBE. In rev-vdW-DF2, all of them were too strong. RPBE's error is mostly that of NH₃ and two alkanes, which it binds too weakly or not at all. In rev-vdW-DF2, 7 differences between them of over 0.2 eV (0.61 on average) were 25% off, and 100% had the right sign. So rev-vdW-DF2 missed our pass mark (0.2 eV and 25%, with differences under 50% off and 85% right in sign). Trends between faces are barely tested. No measured case had a halogen, a precursor or a large ligand, or was on Mo or a compound.", "In all 26 whole reactions that were checked against tabulated enthalpies (of metal halides, carbonyls and RuO₄), all four methods put the way from the gaseous precursor to the film too far uphill, by a mean 1.6 to 1.9 eV a molecule (47% to 57% of the mean size). Their spread doesn't show this error, and how it's shared among the steps is unknown.", "A random 75 early fragments were searched again, about three times as hard and from another seed. In rev-vdW-DF2 that found a state over 0.1 eV lower (3% of a mean formation energy) in 6 of them, by at most 0.8 eV. The larger ones among them had had about 50 to 65 starts on PET-MAD, where later ones have 112."], "first_starts_that_became_something_else_on_PET-MAD": {"Ir(C2H4)(CO)2* + CO*": 60, "Ir(CO)3* + C2H4*": 2, "Ir(C2H4)(CO)* + 2 CO*": 1}, "formation_energy_eV": {"reaction": "Ir(solid) + 5 CH4(g) + 3 H2O(g) → Ir(C2H4)(CO)3* + 11 H2(g)", "rev-vdW-DF2": 4.68, "r²SCAN+rVV10": 5.11, "optB88-vdW": 4.49, "RPBE": 6.68, "range": "2.19 eV, 42% of their mean size (0.62 eV without RPBE)", "signs": "agree"}, "in_rev-vdW-DF2": {"bonded": "Ir to 3 Ir; C to 1 Ir (×2); C to 3 Ir", "bonds_to_the_slab_Å": {"Ir1–Ir(s)": [2.62, 2.73, 2.89], "C8–Ir(s)": [1.99], "C10–Ir(s)": [2.07], "C12–Ir(s)": [2.03, 2.09, 2.11]}, "own_bonds_Å": {"Ir1–C2": 2.18, "Ir1–C5": 2.15, "C2–C5": 1.42, "Ir1–C8": 2.09, "C8–O9": 1.18, "Ir1–C10": 1.95, "C10–O11": 1.19, "Ir1–O13": 2.26, "C12–O13": 1.25}, "bader_charge_e": -0.43, "bader_charges_e": {"Ir1": 0.57, "C2": -0.09, "C5": -0.1, "C8": 0.85, "O9": -1.08, "C10": 0.81, "O11": -1.09, "C12": 0.51, "O13": -1.05}, "work_function_eV": {"clean": 5.75, "with_it": 5.47}, "d_band_centre_of_the_bonded_atoms_when_clean_eV": -2.13, "largest_move_of_a_slab_atom_Å": 0.21, "wavenumbers_cm-1": "54 59 74 90 101 136 151 159 214 221 239 267 369 371 392 409 435 450 459 474 492 502 561 721 801 920 966 980 1188 1201 1410 1414 1475 1770 1812 3025 3048 3109 3137", "poses_and_their_eV_above_it_on_the_structures_mesh": [["Ir to 3 Ir; C to 1 Ir (×2); C to 3 Ir", 0.0], ["Ir to 3 Ir; C to 1 Ir (×2); C to 3 Ir", 0.1], ["Ir to 3 Ir; C to 1 Ir; C to 3 Ir", 0.34], ["Ir to 3 Ir; C to 1 Ir (×2)", 0.45]], "structure_Å": "Ir1 0.00 0.00 2.30; C2 -0.02 0.23 4.47; H3 0.84 0.83 4.77; H4 -1.00 0.61 4.79; C5 0.13 -1.13 4.12; H6 1.12 -1.59 4.16; H7 -0.71 -1.82 4.21; C8 -0.28 2.07 2.19; O9 -0.41 2.86 3.06; C10 -1.91 -0.39 2.21; O11 -2.85 -0.54 2.92; C12 2.54 0.34 1.35; O13 2.22 0.34 2.56; Ir(s) -1.62 -0.47 0.16; Ir(s) 1.15 -0.49 0.00; Ir(s) -0.23 1.97 0.20; Ir(s) 3.92 -0.47 0.10; Ir(s) 2.55 1.97 0.05"}, "doubts": ["Some of these results are doubtful; see the notes after them."], "notes_on_the_results": {"doubts": ["It has a ligand that touches its Ir only by another atom than the usual C, which is 2.73 Å away.", "In DFT 1 of its 5 starts didn't stay whole, and the lowest of those became Ir(C2H4)(CO)2* + CO*, so this minimum may be a high and short-lived one, whose energy is no guide to how strongly the face binds it."]}, "run_times": ["a search for a fragment's poses with the learned potential PET-MAD (109 atoms): 1,016 s on 16 vCPUs (AMD EPYC).", "relaxations with a learned potential, and not DFT (109 atoms): 39 s on one shared H100.", "rev-vdW-DF2 relaxation of a slab, 6 runs (96 to 109 atoms): 58 to 857 s each on 16 vCPUs (AMD EPYC, Intel Xeon).", "rev-vdW-DF2 single point on a slab, with a search for lower electronic states, 3 runs (96 to 109 atoms): 37 to 1,325 s each on 16 vCPUs (AMD EPYC, Intel Xeon).", "r²SCAN+rVV10 single point on a slab, with a search for lower electronic states, 2 runs (96 to 109 atoms): 276 to 287 s each on 16 vCPUs (AMD EPYC).", "optB88-vdW single point on a slab, with a search for lower electronic states, 2 runs (96 to 109 atoms): 70 to 98 s each on 16 vCPUs (AMD EPYC).", "RPBE single point on a slab, with a search for lower electronic states, 2 runs (96 to 109 atoms): 52 to 176 s each on 16 vCPUs (AMD EPYC, Intel Xeon).", "rev-vdW-DF2 force constants of an adsorbate by finite differences in the DFT code, 3 runs (109 atoms): 990 to 2,307 s each on 16 vCPUs (AMD EPYC, Intel Xeon)."]}